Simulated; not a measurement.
{"material": "amorphous Ta₀.₇La₀.₃O₂.₂ on monolayer MoSe₂", "family": "amorphous insulators on monolayer channels", "design": {"channel": "MoSe2", "host": "Ta", "guest": "La", "share": 0.3, "nitrogen": 0}, "what": "band alignment of amorphous Ta₀.₇La₀.₃O₂.₂ and monolayer MoSe₂, as the mean of 16 stacks", "method": "A stack is periodic, with one perfect trigonal prismatic sheet of 12 formula units between the two faces of a film of the insulator. The film was melted and quenched alone by the learned potential PET-MAD, with every mass set to 25 u, and four hydrogens on each face, which extra anions balance (two H₂O in an oxide). Restraints kept it within 21 Å, the anions apart, and each hydrogen on an anion near its face. That potential, with D3's dispersion, laid the sheet on the film and set the stack's height. Then r²SCAN+rVV10 relaxed its atoms for up to about eight steps at Γ, and r²SCAN at one other k-point lined up the sheet and the film's middle by the potentials at their atoms. The insulator's edges are medians over 6 cells of the glass alone, which PET-MAD quenched and r²SCAN relaxed. They are from PBE0 with 1/ε∞ of exact exchange, in one snapshot of PET-MAD's zero-point and 300 K vibrations. The sheet is cut from the 2H crystal, as r²SCAN+rVV10 relaxes that. Its edges are the free sheet's in HSE06, each moved as spin–orbit coupling moves r²SCAN's. The code is our DFT code, but for the crystal, the spin–orbit shifts and the glass's ε∞, which are VASP's. The optical permittivity is from r²SCAN in VASP.", "check_against_measurements": {"summary": "This method failed its check, against 20 barriers for holes by photoemission on MoS₂ and WS₂ of one or more layers. A change of insulator was 1.31 eV off (root mean square), where 0.5 was allowed and predicting no change gives 1.28. The values were 1.0 eV off, and the worst, one each of TiO₂ and ZnO, 2.5 eV. Three changes of channel on silica were 0.95 eV off, against 0.57. Six conduction edges by internal photoemission were from 0.4 eV too low to 1.4 eV too high. These figures are from before hydrogen was tethered to the anions in the melt. The channel's gap, which the barrier for electrons subtracts, is unchecked, as are the density, the permittivity and the bonds.", "properties": {}}, "caveats": ["The barriers rest on the dipoles of the film's faces, which the potential and the assumed amount of hydrogen set, and the standard errors leave that out. The potential feels no long-range field, and nothing keeps a film unpolarised. So a stack's barriers are for the film's middle, between faces whose own can differ by 2 eV. An insulator that is grown on a sheet may meet it quite differently, and its screening of the sheet's gap isn't included.", "A stack has a gap if r²SCAN gives it over 0.3 eV at its one k-point. The others are averaged in, and the mean is unsound if they are the majority.", "By our own rule, a cell is partly crystallised if its cations' strongest Bragg peak is over half a perfect crystal's. Glassy ones have 0.15 to 0.4 of it, and some lie between.", "The hybrid's gaps of these glasses can miss those of real films by about 2 eV either way. Silica's is 9.9 eV against a measured 8.9 (Afanas'ev and Stesmans, 2000).", "The quick quench leaves defects in some films, such as molecules of water, or silicon with under four anions."], "percent_of_stacks_with_a_gap": 100.0, "channel_gap_ev": 1.799, "values": {"electron_barrier_ev": 1.493, "hole_barrier_ev": 2.435, "insulator_gap_ev": 5.727, "density_g_cm3": 7.265, "optical_permittivity": 4.108}, "standard_errors_of_sampling": {"electron_barrier_ev": 0.114, "hole_barrier_ev": 0.066, "insulator_gap_ev": 0.106, "density_g_cm3": 0.095, "optical_permittivity": 0.058}, "standard_deviation_between_stacks_ev": 0.235, "with_the_glass_edges_from": {"r2scan": {"electron_barrier_ev": 0.746, "hole_barrier_ev": 1.587}, "hse06": {"electron_barrier_ev": 1.12, "hole_barrier_ev": 2.271}, "dielectric_dependent_pbe0_at_rest": {"electron_barrier_ev": 1.464, "hole_barrier_ev": 2.597}}, "partly_crystallised_but_counted_with_the_rest": {"stacks": "0 of 16", "cells_of_the_glass": "0 of 6"}, "estimate_for_four_sheets": {"how": "No such stack was calculated. Four free sheets' edges are placed by the potentials at their outermost sheet's atoms, in the monolayer's line-up. They are from a 6×6 k-mesh, which can widen the gap by about 0.1 eV.", "electron_barrier_ev": 1.532, "hole_barrier_ev": 2.656, "channel_gap_ev": 1.539}, "definitions": "The barrier for holes is the channel's valence edge less the insulator's, and that for electrons is the insulator's conduction edge less the channel's. By our own rule, the glass's valence edge passes over one filled level for every 20 anions, which in oxides usually puts it 0.2 to 0.7 eV under the highest, and with nitrogen can put it further. Its conduction edge passes over up to as many empty levels that are spread over fewer than ten atoms.", "run_times": ["r²SCAN and HSE06 on the channel in our DFT code, 2 runs (3 to 12 atoms): 10 to 58 s each on 16 vCPUs (AMD EPYC).", "melt, quench and vibrations of the glass with PET-MAD, 6 runs (96 atoms): 793 to 2,011 s each on 4 vCPUs (AMD EPYC, Intel Xeon).", "r²SCAN relaxation of the glass in our DFT code, 6 runs (96 atoms): 142 to 574 s each on 16 vCPUs (AMD EPYC, Intel Xeon).", "levels of the glass in our DFT code, once with HSE06 and twice with dielectric-dependent PBE0, 6 runs (96 atoms): 222 to 411 s each on 16 vCPUs (AMD EPYC, Intel Xeon).", "melt and quench of the film with PET-MAD, 16 runs (127 atoms): 1,519 to 6,025 s each on 4 vCPUs (AMD EPYC).", "relaxation of the sheet on the film with PET-MAD and D3, 16 runs (163 atoms): 392 to 1,162 s each on 4 vCPUs (AMD EPYC).", "r²SCAN+rVV10 relaxation of the stack in our DFT code, 16 runs (163 atoms): 99 to 319 s each on 16 vCPUs (AMD EPYC, Intel Xeon)."]}